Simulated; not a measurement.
{"formula": "Al2SiO4F2", "space_group": "Pnma", "property": "vacancy", "of": {"defect": "F vacancy", "charge": 0}, "method": {"name": "r²SCAN supercell, relaxed in a fixed cell", "program": "dft", "known_error": "In 25 pure metals the vacancy's energy was 0.3 eV from the measured one on average and up to 1.1 eV off, and five vacancies other than O's in compounds with a gap were 0.2 to 1.1 eV too low; no alloy or metallic compound was checked, and of magnetic compounds only two oxides, whose O vacancies were 0.3 and 0.9 eV too high."}, "notes": ["It is in a supercell of 108 atoms that repeats every 9.6 Å.", "In the compound the chemical potential of F is at most its element's, and wherever it is lower, the vacancy costs less by as much.", "Only the neutral defect was calculated, though in a crystal with a gap a charged one may cost less.", "The remaining notes are on the crystal's structure and ground state.", "The gap in r²SCAN is typically 20 to 30% too narrow, by our tests."], "values": {"formation_energy_with_its_atom_put_in_its_element_eV": 6.98, "the_same_with_no_atom_moved_eV": 7.06, "element_as": "F₂ molecules", "change_of_net_moment_muB": 1.0}, "structure": {"cell": {"a": 8.796, "b": 8.392, "c": 4.652}, "sites": [["Al", "8d", 0.1306, 0.0829, 0.0966], ["Si", "4c", 0.4402, 0.25, 0.8976], ["O", "4c", 0.0317, 0.25, 0.296], ["O", "4c", 0.2559, 0.25, 0.9578], ["O", "8d", 0.0108, 0.5922, 0.2107], ["F", "8d", 0.2476, 0.5569, 0.9023]], "relaxed_in": "r²SCAN", "starting_structure": "a measured one from the Crystallography Open Database"}, "ground_state": {"method": "r²SCAN", "program": "dft", "energy_above_hull_meV_per_atom": 0, "magnetic_order": "none"}, "notes_on_the_results": {"notes": ["Relaxing moves the nearest atoms: 2 Al by 0.09 Å inwards.", "The crystal's gap in r²SCAN is 6.93 eV, and the vacancy leaves 1.0 electrons in it, about 3.6 eV above the valence band, and 1.0 empty states in it, about 6.0 eV above the valence band.", "A learned potential (PET-OMat) gave DFT its first guess, and found no other low minimum by pushing the atoms around this vacancy."]}, "run_times": {"this_property": ["The learned potential PET-OMat, relaxations of a supercell with a vacancy (107 atoms, 1 defect position): 86 s on 16 vCPUs (AMD EPYC).", "r²SCAN relaxation in a fixed cell, 3 runs (8 k-points): from 26 s (108 atoms, 4 steps) to 2.0 min (107 atoms, spin-polarised, 4 steps) on 16 vCPUs (Intel Xeon), summing to 3.2 min.", "r²SCAN single point, 4 runs (107 atoms, spin-polarised): from 39 s (8 k-points) to 3.3 min (18 k-points) on 16 vCPUs (Intel Xeon), summing to 5.8 min.", "r²SCAN single point, 2 runs (36 atoms): 8 s (24 k-points) and 13 s (54 k-points) on 4 vCPUs (AMD EPYC).", "Together these used 2.8 vCPU-hours.", "Its runs, timed or not, include those on the perfect crystal, but not any shared ones behind its element's energy."]}}